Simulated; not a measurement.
{"formula": "Y2SiO5", "space_group": "C2/c", "property": "large polarons", "method": {"name": "r²SCAN, by Fröhlich's model and Feynman's solution of it, from the band masses, the Born charges and the vibrations at Γ", "program": "dft", "known_error": "In our tests on six simple semiconductors and halides, the electrons' coupling lay within 20% of the value that follows from measurements in five (listed by Devreese, arXiv:cond-mat/0004497) and was half of it in CuCl (whose measured phonon we took from memory), and holes, edges of d or f bands and compounds of Pb, Bi or Po weren't tested."}, "notes": ["Masses are in electron masses, at the polar phonons' energy from each band edge, and α is the Fröhlich coupling. The model leaves out short-range forces, which can trap a carrier whatever its α.", "Here k is in the reciprocal vectors of the cell that is given.", "The remaining notes are on the crystal's structure and ground state.", "The gap in r²SCAN is typically 20 to 30% too narrow, by our tests."], "values": {"electron_frohlich_coupling": 2.46, "electron_polaron_binding_meV": 169, "electron_polaron_mass_m_e": 1.1, "hole_frohlich_coupling": null, "hole_polaron_binding_meV": null, "hole_polaron_mass_m_e": null, "mean_longitudinal_polar_phonon_meV": 67}, "structure": {"cell": {"a": 14.434, "b": 6.736, "c": 10.424, "beta": 122.21}, "sites": [["Y", "8f", 0.0366, 0.2446, 0.4652], ["Y", "8f", 0.1415, 0.1237, 0.8351], ["Si", "8f", 0.1814, 0.4094, 0.3076], ["O", "8f", 0.0179, 0.0955, 0.8976], ["O", "8f", 0.0896, 0.4984, 0.1419], ["O", "8f", 0.1191, 0.2131, 0.3203], ["O", "8f", 0.2037, 0.1465, 0.6752], ["O", "8f", 0.2005, 0.4322, 0.9375]], "relaxed_in": "r²SCAN", "starting_structure": "a measured one from the Crystallography Open Database"}, "ground_state": {"method": "r²SCAN", "program": "dft", "energy_above_hull_meV_per_atom": 0, "magnetic_order": "none"}, "notes_on_the_results": {"notes": ["ε∞ is 3.30 and ε₀ is 11.0, and 1/ε∞ − 1/ε₀, as a mean over directions, is 0.212. The longitudinal polar modes that screen most lie between 34 and 126 meV. One mean stands for them only roughly.", "Electrons, at Γ: the conductivity mass is 0.64, and α uses ⟨√m⟩² = 0.62. Summed over the polar modes, α is 2.46, and with a mean phonon of 67 meV the length √(ħ/2mω) is 9.6 Å. The polaron is bound by 169 meV, and its mass is 1.1.", "Holes, at Γ: the conductivity mass is 3.8, and α uses ⟨√m⟩² = 5.2. Summed over the polar modes, α is 7.10, and with a mean phonon of 67 meV the length √(ħ/2mω) is 3.3 Å. The polaron is bound by 552 meV, and its mass is 190. With the band's anisotropy, the coupling adds to the polaron's mass, to first order, as α = 11.90 would in a round band. By direction and band, the masses run from about 0.90 to 40 or more, so one mass stands for them only roughly. The polaron's binding and mass are unsure, since so strongly coupled a carrier may well trap itself and hop, which a large polaron's model doesn't describe. Many carriers would lie further from the edge than the band was followed, so the conductivity mass and the polaron's mass are rough. None of these numbers for the holes counts as a value, since in r²SCAN another valley at the zone-boundary point k = (1, 0, 0), or a flat stretch of the band, lies within 0.05 eV of their edge, and the model leaves that out.", "Each band within 0.12 eV of an edge is calculated out to 0.4 Å⁻¹ from it, and interpolated smoothly between the calculated directions. The conductivity mass is from the carriers' mean squared speed in those bands, by Boltzmann's weights. Their kT is set to two fifths of the phonons' energy, so that a parabolic band's current would be carried at that energy.", "For the coupling and the range of masses, a band is taken as a parabola in each direction, which understates α and the polaron's mass where it flattens further out. Where it doesn't reach the phonons' energy, the parabola is fitted where it comes nearest to that, and is rough. In the coupling, a split-off band counts by its Boltzmann factor at 300 K, or is left out if it's over 0.04 eV away and flat in some direction. A polaron's mass is the conductivity mass times the factor that Feynman's whole solution gives for the ellipsoid that best fits its band."]}, "run_times": {"this_property": ["r²SCAN DFPT Γ-point phonons, permittivity and Born charges with their ground state (32 atoms, 30 k-points): 33 min on 16 vCPUs (Intel Xeon).", "r²SCAN single point with band energies, 3 runs (32 atoms, 30 k-points): from 6 s (bands at 16 k-points) to 16 s (bands at 105 k-points) on 16 vCPUs (AMD EPYC), summing to 28 s.", "Together these used 9.0 vCPU-hours."]}}